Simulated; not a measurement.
{"material": "ZrIr₃ on Ga₂AsSb(001)", "family": "metallic compounds on III–V and II–VI semiconductors", "design": {"semiconductor": "Ga2AsSb", "face": "(001)", "contact": "ZrIr3"}, "name": "ZrIr₃ on Ga₂AsSb(001)", "semiconductor": "Ga2AsSb", "semiconductor_face": "(001)", "contact": "ZrIr3", "contact_structure": "relaxed from COD 1523584", "contact_space_group": "Pm-3m", "spin": "none, so any magnetic order is left out", "terminating_element": null, "segregated_element": null, "method": "Periodic cells of alternating semiconductor and contact, each with two interfaces and its own orientation of the contact, which takes the strain. The learned potential PET-MAD chose each cell's endings and arrangement. Our DFT code then relaxed all but the semiconductor's middle in r²SCAN (PAW, 480 eV). A barrier joins r²SCAN's Fermi level to the bulk's HSE06 band edges through the electrostatic potential in that middle, with spin–orbit coupling in the valence edge. It and the interface energy are means of the cell's two interfaces. The interface energy is against the bulk semiconductor and the strained contact, whose strain energy is the learned potential's, at the chemical potentials given, which are in the middle of any range that is left free, and against the pure element for any added atoms. That with no reservoir has each cell at the potentials that favour it least, of those that the two crystals allow with the difference between the two mixed elements held as given. A relaxation has settled once its forces are under 0.12 eV/Å and the next step promises under 0.03 eV, or once they are under 0.35 eV/Å and two steps have gained under 0.03 eV.", "check_against_measurements": {"summary": "This method failed its comparison with measurements on such contacts. Against 47 published barriers of cleanly laid contacts on III–V crystals, nearly all pure metals and two on an antimony-covered face, it was 0.30 eV off (root mean square), and 0.19 eV too low on average. The difference between two contacts on one crystal was 0.22 eV off, which is worse than the 0.17 eV of predicting none, though the difference between two semiconductors under one metal did beat that. These compounds, the ordered alloys and interface energies are unchecked. So these values are this method's, and aren't known to be a real contact's.", "properties": {}}, "notes": ["arsenic's chemical potential is against its layers as r²SCAN relaxed them, which lie much further apart than in grey arsenic", "every interface is clean and at 0 K; the search lets the outer 3 to 4 Å of each crystal mix, which for a reactive metal can take up most or all of the contact, as that may be only 11 Å thick", "the search is short and can miss the lowest arrangement, and the barriers have no image lowering or band bending", "the k-mesh is shifted to leave out the zone's centre, so states at a band's very edge aren't sampled; a negative barrier means that the Fermi level lies in the band, and its size is rough", "VASP supplied the band edges' small steps from the k-mesh to the true extrema, and the spin–orbit shift", "the two mixed elements' chemical potentials differ as the energies of formation of GaAs and GaSb do, or as nearly as the contact allows", "Ga₂AsSb is an ordered crystal, which stands for the alloy with equal parts", "a parent compound's calculated gap is 0.2 to 0.4 eV too narrow, so this crystal's is probably narrower than the real alloy's"], "caution": "Some of these results are doubtful; see the notes after them.", "electron_barrier_eV": 0.2, "hole_barrier_eV": 0.21, "hse06_band_gap_eV": 0.41, "interface_energy_J_per_m2": 0.52, "interface_energy_with_no_reservoir_J_per_m2": 0.82, "values_are": "means over the cells", "cells_without_a_result": 0, "barrier_standard_error_eV": 0.11, "barrier_standard_error_is": "from the difference between a cell's two interfaces", "chemical_potentials_against_the_elements_eV": {"Ga": -0.2, "As": -0.63, "Sb": -0.2, "Zr": -1.61, "Ir": -0.54}, "cells": [{"contact_face": "(110)", "contact_strains_percent": [5.6, -0.5], "area_angstrom2": 69.7, "formula": "As15Ga33Ir38Sb16Zr15", "electron_barrier_eV": 0.21, "hole_barrier_eV": 0.2, "interface_energy_J_per_m2": 0.69, "rough_electron_barriers_at_the_semiconductors_upper_and_lower_faces_from_the_field_in_its_middle_eV": [0.15, 0.27], "k_mesh": [4, 2, 1], "largest_force_eV_per_angstrom": 0.112, "relaxation_settled": true, "thickest_mixed_layer_angstrom": 0.9, "contact_atoms": 53, "contact_atoms_over_3.6_angstrom_from_the_semiconductors": 28, "structure_from_the_learned_potential": {"lattice_angstrom": [[4.176, 4.176, 0.0], [-8.351, 8.351, 0.0], [-4.68, 0.932, 35.702]], "species": ["Zr", "Zr", "Ir", "Ir", "Zr", "Ir", "Ir", "Ir", "Ir", "Ir", "Ir", "Ir", "Ga", "Zr", "Zr", "Zr", "Ga", "Ir", "Ir", "Ga", "Ga", "Sb", "Sb", "Sb", "Sb", "Ga", "Ga", "Ga", "Ga", "As", "As", "As", "As", "Ga", "Ga", "Ga", "Ga", "Sb", "Sb", "Sb", "Sb", "Ga", "Ga", "Ga", "Ga", "As", "As", "As", "As", "Ga", "Ga", "Ga", "Ga", "Sb", "Sb", "Sb", "Sb", "Ga", "Ga", "Ga", "Ga", "As", "As", "As", "As", "Ga", "Ga", "Ga", "Ga", "Sb", "Sb", "Sb", "Sb", "Ga", "Ga", "Ga", "Ga", "Ga", "As", "As", "As", "Ir", "Ir", "Zr", "Zr", "Ir", "Zr", "Ir", "Ir", "Ir", "Ir", "Ir", "Ir", "Ir", "Ir", "Ir", "Zr", "Zr", "Zr", "Ir", "Ir", "Ir", "Ir", "Ir", "Ir", "Zr", "Zr", "Zr", "Ir", "Ir", "Ir", "Ir", "Ir", "Ir", "Ir", "Ir", "Ir"], "cartesian_positions_angstrom": [[-4.056, 8.391, -15.882], [-1.273, 5.605, -15.659], [-0.514, 0.657, -15.678], [-6.149, 6.315, -15.661], [1.515, 2.8, -15.588], [-3.395, 3.514, -15.629], [-1.03, 3.019, -14.364], [-3.798, 5.927, -14.333], [-1.634, 8.115, -14.301], [-4.293, 10.797, -14.285], [1.266, 5.332, -14.238], [-6.336, 8.664, -14.152], [-3.909, 8.17, -13.07], [-0.404, 0.651, -13.03], [-3.538, 3.614, -12.92], [-1.964, 10.4, -12.795], [-0.746, 4.8, -12.78], [1.195, 3.078, -12.61], [-2.242, 6.532, -12.093], [-5.334, 10.012, -12.042], [1.596, 5.277, -11.437], [-0.126, 2.152, -10.428], [-4.224, 6.256, -10.366], [-0.453, 6.426, -10.171], [-3.554, 10.349, -10.153], [-8.241, 8.373, -8.784], [-0.145, 4.201, -8.699], [-4.119, 8.284, -8.636], [-4.197, 4.306, -8.571], [-2.087, 8.345, -7.206], [-6.229, 8.391, -7.293], [2.086, 4.179, -7.431], [-2.126, 4.15, -7.228], [-2.08, 6.256, -5.874], [-6.27, 6.301, -5.899], [-6.258, 10.484, -5.94], [2.08, 6.202, -5.924], [0.0, 6.264, -4.326], [-4.176, 6.264, -4.326], [-4.176, 10.439, -4.326], [0.0, 2.088, -4.326], [-4.176, 4.176, -2.748], [-4.176, 8.351, -2.748], [0.0, 0.0, -2.748], [0.0, 4.176, -2.748], [-2.088, 8.351, -1.374], [-6.264, 8.351, -1.374], [2.088, 4.176, -1.374], [-2.088, 4.176, -1.374], [-2.088, 6.264, 0.0], [-6.264, 6.264, 0.0], [-6.264, 10.439, 0.0], [2.088, 6.264, 0.0], [0.0, 6.264, 1.579], [-4.176, 6.264, 1.579], [-4.176, 10.439, 1.579], [0.0, 2.088, 1.579], [-4.176, 4.176, 3.158], [-4.176, 8.351, 3.158], [0.0, 0.0, 3.158], [0.0, 4.176, 3.158], [-2.088, 8.351, 4.531], [-6.264, 8.351, 4.531], [2.088, 4.176, 4.531], [-2.088, 4.176, 4.531], [-2.096, 6.279, 5.89], [-6.27, 6.271, 5.961], [-6.258, 10.409, 5.915], [2.048, 6.275, 5.866], [-0.066, 1.923, 7.423], [-4.12, 6.227, 7.543], [-0.007, 6.26, 7.531], [-4.199, 10.593, 7.591], [0.45, 4.03, 8.868], [-4.144, 8.396, 9.06], [-3.568, 4.135, 9.11], [2.92, 4.452, 9.226], [-3.936, 11.05, 10.49], [-6.36, 8.768, 10.542], [-1.314, 8.608, 10.636], [-1.099, 3.036, 10.672], [-3.183, 3.803, 11.594], [-0.352, 0.915, 11.58], [1.725, 3.144, 11.735], [-1.081, 5.864, 11.761], [-5.95, 6.519, 11.76], [-3.846, 8.456, 11.863], [1.356, 5.525, 13.033], [-4.261, 10.986, 13.079], [-3.501, 6.116, 13.104], [-0.682, 3.456, 13.085], [-6.257, 9.025, 13.084], [-1.414, 8.226, 13.144], [-1.06, 5.821, 14.441], [1.701, 3.059, 14.44], [-3.852, 8.604, 14.512], [-0.387, 0.931, 14.447], [-5.958, 6.549, 14.523], [-3.145, 3.726, 14.54], [-0.727, 3.376, 15.86], [-3.504, 6.167, 15.875], [-6.302, 8.971, 15.855], [1.363, 5.479, 15.852], [-1.415, 8.268, 15.877], [-4.209, 11.04, 15.855], [-1.084, 5.838, 17.234], [-3.852, 8.593, 17.264], [1.706, 3.052, 17.253], [-3.168, 3.744, 17.298], [-5.938, 6.522, 17.294], [-0.377, 0.952, 17.187], [1.35, 5.494, 18.633], [-1.402, 8.268, 18.664], [-4.2, 11.036, 18.619], [-0.745, 3.395, 18.618], [-3.505, 6.153, 18.691], [-6.289, 8.963, 18.629]]}, "structure_relaxed_in_r2scan": {"lattice_angstrom": [[4.176, 4.176, 0.0], [-8.351, 8.351, 0.0], [-4.678, 0.925, 35.658]], "species": ["Zr", "Zr", "Ir", "Ir", "Zr", "Ir", "Ir", "Ir", "Ir", "Ir", "Ir", "Ir", "Ga", "Zr", "Zr", "Zr", "Ga", "Ir", "Ir", "Ga", "Ga", "Sb", "Sb", "Sb", "Sb", "Ga", "Ga", "Ga", "Ga", "As", "As", "As", "As", "Ga", "Ga", "Ga", "Ga", "Sb", "Sb", "Sb", "Sb", "Ga", "Ga", "Ga", "Ga", "As", "As", "As", "As", "Ga", "Ga", "Ga", "Ga", "Sb", "Sb", "Sb", "Sb", "Ga", "Ga", "Ga", "Ga", "As", "As", "As", "As", "Ga", "Ga", "Ga", "Ga", "Sb", "Sb", "Sb", "Sb", "Ga", "Ga", "Ga", "Ga", "Ga", "As", "As", "As", "Ir", "Ir", "Zr", "Zr", "Ir", "Zr", "Ir", "Ir", "Ir", "Ir", "Ir", "Ir", "Ir", "Ir", "Ir", "Zr", "Zr", "Zr", "Ir", "Ir", "Ir", "Ir", "Ir", "Ir", "Zr", "Zr", "Zr", "Ir", "Ir", "Ir", "Ir", "Ir", "Ir", "Ir", "Ir", "Ir"], "cartesian_positions_angstrom": [[-4.06, 8.391, -15.825], [-1.294, 5.634, -15.631], [-0.538, 0.657, -15.666], [-6.174, 6.333, -15.645], [1.502, 2.81, -15.588], [-3.405, 3.549, -15.589], [-1.052, 3.007, -14.345], [-3.815, 5.949, -14.288], [-1.646, 8.142, -14.237], [-4.351, 10.787, -14.245], [1.269, 5.347, -14.208], [-6.325, 8.703, -14.133], [-3.907, 8.217, -13.03], [-0.397, 0.65, -13.024], [-3.55, 3.62, -12.88], [-1.973, 10.475, -12.82], [-0.73, 4.757, -12.755], [1.217, 3.075, -12.665], [-2.248, 6.486, -12.132], [-5.382, 9.996, -11.983], [1.598, 5.271, -11.441], [-0.093, 2.153, -10.438], [-4.215, 6.252, -10.377], [-0.456, 6.4, -10.193], [-3.589, 10.344, -10.155], [-8.242, 8.387, -8.778], [-0.133, 4.199, -8.703], [-4.09, 8.267, -8.636], [-4.195, 4.304, -8.592], [-2.074, 8.334, -7.195], [-6.218, 8.379, -7.298], [2.089, 4.174, -7.429], [-2.119, 4.14, -7.234], [-2.079, 6.243, -5.875], [-6.269, 6.294, -5.902], [-6.258, 10.476, -5.944], [2.082, 6.196, -5.925], [0.0, 6.264, -4.326], [-4.176, 6.264, -4.326], [-4.176, 10.439, -4.326], [0.0, 2.088, -4.326], [-4.176, 4.176, -2.748], [-4.176, 8.351, -2.748], [0.0, 0.0, -2.748], [0.0, 4.176, -2.748], [-2.088, 8.351, -1.374], [-6.264, 8.351, -1.374], [2.088, 4.176, -1.374], [-2.088, 4.176, -1.374], [-2.088, 6.264, 0.0], [-6.264, 6.264, 0.0], [-6.264, 10.439, 0.0], [2.088, 6.264, 0.0], [0.0, 6.264, 1.579], [-4.176, 6.264, 1.579], [-4.176, 10.439, 1.579], [0.0, 2.088, 1.579], [-4.176, 4.176, 3.158], [-4.176, 8.351, 3.158], [0.0, 0.0, 3.158], [0.0, 4.176, 3.158], [-2.088, 8.351, 4.531], [-6.264, 8.351, 4.531], [2.088, 4.176, 4.531], [-2.088, 4.176, 4.531], [-2.091, 6.284, 5.892], [-6.265, 6.273, 5.955], [-6.243, 10.402, 5.915], [2.062, 6.275, 5.872], [-0.043, 1.91, 7.43], [-4.117, 6.223, 7.536], [0.004, 6.248, 7.522], [-4.189, 10.567, 7.612], [0.465, 4.028, 8.875], [-4.072, 8.361, 9.068], [-3.58, 4.124, 9.097], [2.926, 4.465, 9.241], [-3.924, 11.079, 10.509], [-6.374, 8.809, 10.536], [-1.307, 8.612, 10.637], [-1.098, 3.061, 10.662], [-3.2, 3.799, 11.593], [-0.377, 0.93, 11.604], [1.702, 3.132, 11.767], [-1.095, 5.862, 11.803], [-5.942, 6.524, 11.759], [-3.844, 8.503, 11.872], [1.355, 5.527, 13.02], [-4.25, 11.038, 13.074], [-3.525, 6.139, 13.079], [-0.723, 3.436, 13.076], [-6.292, 8.991, 13.074], [-1.424, 8.237, 13.12], [-1.081, 5.822, 14.458], [1.68, 3.061, 14.444], [-3.862, 8.618, 14.52], [-0.393, 0.954, 14.472], [-5.965, 6.533, 14.519], [-3.172, 3.738, 14.535], [-0.743, 3.388, 15.86], [-3.512, 6.187, 15.871], [-6.306, 8.966, 15.856], [1.34, 5.474, 15.838], [-1.436, 8.266, 15.89], [-4.231, 11.036, 15.848], [-1.095, 5.838, 17.23], [-3.86, 8.601, 17.27], [1.696, 3.056, 17.241], [-3.189, 3.743, 17.27], [-5.956, 6.543, 17.274], [-0.378, 0.965, 17.203], [1.343, 5.495, 18.613], [-1.397, 8.305, 18.656], [-4.204, 11.045, 18.606], [-0.748, 3.391, 18.602], [-3.55, 6.14, 18.68], [-6.298, 8.975, 18.623]]}}, {"contact_face": "(100)", "contact_strains_percent": [5.6, 5.6], "area_angstrom2": 69.7, "formula": "As16Ga35Ir38Sb20Zr16", "electron_barrier_eV": 0.05, "hole_barrier_eV": 0.36, "interface_energy_J_per_m2": 0.26, "rough_electron_barriers_at_the_semiconductors_upper_and_lower_faces_from_the_field_in_its_middle_eV": [-0.09, 0.2], "k_mesh": [4, 4, 1], "largest_force_eV_per_angstrom": 0.074, "relaxation_settled": true, "thickest_mixed_layer_angstrom": 0.7, "contact_atoms": 54, "contact_atoms_over_3.6_angstrom_from_the_semiconductors": 32, "structure_from_the_learned_potential": {"lattice_angstrom": [[8.351, 0.0, 0.0], [0.0, 8.351, 0.0], [2.076, -2.104, 39.148]], "species": ["Ir", "Ir", "Ir", "Ir", "Ir", "Ir", "Ir", "Ir", "Ga", "Ga", "Zr", "Zr", "Ir", "Zr", "Zr", "Ir", "Sb", "Sb", "Sb", "Ga", "Sb", "Ga", "Ga", "Ga", "Ga", "As", "As", "As", "As", "Ga", "Ga", "Ga", "Ga", "Sb", "Sb", "Sb", "Sb", "Ga", "Ga", "Ga", "Ga", "As", "As", "As", "As", "Ga", "Ga", "Ga", "Ga", "Sb", "Sb", "Sb", "Sb", "Ga", "Ga", "Ga", "Ga", "As", "As", "As", "As", "Ga", "Ga", "Ga", "Ga", "Sb", "Sb", "Sb", "Sb", "Ga", "Ga", "Ga", "Ga", "As", "As", "As", "As", "Ga", "Ga", "Ga", "Ga", "Sb", "Sb", "Sb", "Sb", "Ir", "Ir", "Ir", "Ir", "Zr", "Zr", "Zr", "Zr", "Ir", "Ir", "Ir", "Ir", "Ir", "Ir", "Ir", "Ir", "Zr", "Zr", "Zr", "Zr", "Ir", "Ir", "Ir", "Ir", "Ir", "Ir", "Ir", "Ir", "Ir", "Ir", "Ir", "Ir", "Zr", "Zr", "Zr", "Zr", "Ir", "Ir", "Ir", "Ir"], "cartesian_positions_angstrom": [[8.269, 6.271, -14.303], [4.265, 6.273, -14.299], [2.095, 4.112, -14.237], [6.263, 4.18, -14.246], [6.262, 0.017, -14.247], [8.313, 2.096, -14.227], [4.238, 2.096, -14.23], [2.096, 0.086, -14.234], [2.09, 6.275, -13.052], [2.114, 2.098, -12.683], [8.249, 8.301, -12.431], [8.254, 4.24, -12.429], [6.24, 6.275, -12.389], [4.283, 8.3, -12.384], [4.28, 4.244, -12.384], [6.266, 2.099, -12.331], [2.132, 6.24, -10.49], [8.175, 2.094, -10.366], [4.338, 2.096, -10.346], [4.828, 6.271, -10.211], [7.579, 6.265, -10.081], [4.264, 4.312, -8.775], [4.264, 8.228, -8.778], [8.265, 0.082, -8.587], [8.262, 4.099, -8.58], [6.222, 8.41, -7.205], [6.22, 4.128, -7.201], [2.119, 0.01, -7.39], [2.117, 4.174, -7.386], [6.267, 6.27, -5.894], [6.258, 2.093, -5.843], [2.085, 6.269, -5.957], [2.096, 2.092, -5.954], [8.351, 6.264, -4.326], [0.0, 2.088, -4.326], [4.176, 6.264, -4.326], [4.176, 2.088, -4.326], [0.0, 0.0, -2.748], [0.0, 4.176, -2.748], [4.176, 0.0, -2.748], [4.176, 4.176, -2.748], [6.264, 8.351, -1.374], [6.264, 4.176, -1.374], [2.088, 0.0, -1.374], [2.088, 4.176, -1.374], [6.264, 6.264, 0.0], [6.264, 2.088, 0.0], [2.088, 6.264, 0.0], [2.088, 2.088, 0.0], [8.351, 6.264, 1.579], [0.0, 2.088, 1.579], [4.176, 6.264, 1.579], [4.176, 2.088, 1.579], [0.0, 0.0, 3.158], [0.0, 4.176, 3.158], [4.176, 0.0, 3.158], [4.176, 4.176, 3.158], [6.264, 8.351, 4.531], [6.264, 4.176, 4.531], [2.088, 0.0, 4.531], [2.088, 4.176, 4.531], [6.262, 6.264, 5.9], [6.262, 2.089, 5.9], [2.086, 6.264, 5.9], [2.086, 2.089, 5.9], [-0.002, 2.082, 7.49], [4.174, 2.082, 7.49], [-0.002, 6.258, 7.49], [4.174, 6.258, 7.49], [-0.0, 4.17, 9.061], [-0.0, -0.005, 9.061], [4.176, 4.17, 9.061], [4.176, -0.005, 9.061], [2.087, -0.009, 10.453], [6.263, -0.009, 10.453], [2.087, 4.167, 10.453], [6.263, 4.167, 10.453], [6.26, 6.254, 11.804], [2.084, 2.078, 11.804], [6.26, 2.078, 11.804], [2.084, 6.254, 11.804], [-0.006, 2.08, 13.445], [-0.006, 6.257, 13.445], [4.17, 2.081, 13.445], [4.17, 6.256, 13.445], [4.166, -0.009, 15.315], [-0.01, -0.009, 15.316], [4.166, 4.167, 15.316], [-0.01, 4.167, 15.314], [6.256, 6.253, 15.491], [2.08, 2.077, 15.491], [6.256, 2.076, 15.491], [2.08, 6.252, 15.491], [4.168, 6.256, 17.228], [-0.007, 2.082, 17.229], [4.168, 2.079, 17.228], [-0.007, 6.254, 17.229], [2.084, -0.011, 17.236], [6.259, -0.011, 17.237], [6.261, 4.165, 17.235], [2.082, 4.165, 17.236], [2.079, 6.254, 19.188], [2.079, 2.08, 19.188], [6.253, 6.252, 19.188], [6.253, 2.082, 19.188], [4.168, -0.011, 19.161], [4.167, 4.164, 19.155], [-0.008, -0.011, 19.153], [-0.008, 4.164, 19.16], [2.08, -0.008, 21.06], [2.09, 4.168, 21.062], [6.262, -0.008, 21.059], [6.249, 4.167, 21.062], [4.169, 6.248, 21.068], [4.169, 2.09, 21.069], [-0.007, 6.26, 21.065], [-0.008, 2.078, 21.065], [2.086, 6.274, 22.939], [2.084, 2.061, 22.939], [6.247, 6.276, 22.941], [6.248, 2.06, 22.942], [4.168, -0.011, 22.987], [4.171, 4.165, 22.998], [-0.005, -0.011, 22.981], [-0.009, 4.165, 22.936]]}, "structure_relaxed_in_r2scan": {"lattice_angstrom": [[8.351, 0.0, 0.0], [0.0, 8.351, 0.0], [2.076, -2.103, 39.108]], "species": ["Ir", "Ir", "Ir", "Ir", "Ir", "Ir", "Ir", "Ir", "Ga", "Ga", "Zr", "Zr", "Ir", "Zr", "Zr", "Ir", "Sb", "Sb", "Sb", "Ga", "Sb", "Ga", "Ga", "Ga", "Ga", "As", "As", "As", "As", "Ga", "Ga", "Ga", "Ga", "Sb", "Sb", "Sb", "Sb", "Ga", "Ga", "Ga", "Ga", "As", "As", "As", "As", "Ga", "Ga", "Ga", "Ga", "Sb", "Sb", "Sb", "Sb", "Ga", "Ga", "Ga", "Ga", "As", "As", "As", "As", "Ga", "Ga", "Ga", "Ga", "Sb", "Sb", "Sb", "Sb", "Ga", "Ga", "Ga", "Ga", "As", "As", "As", "As", "Ga", "Ga", "Ga", "Ga", "Sb", "Sb", "Sb", "Sb", "Ir", "Ir", "Ir", "Ir", "Zr", "Zr", "Zr", "Zr", "Ir", "Ir", "Ir", "Ir", "Ir", "Ir", "Ir", "Ir", "Zr", "Zr", "Zr", "Zr", "Ir", "Ir", "Ir", "Ir", "Ir", "Ir", "Ir", "Ir", "Ir", "Ir", "Ir", "Ir", "Zr", "Zr", "Zr", "Zr", "Ir", "Ir", "Ir", "Ir"], "cartesian_positions_angstrom": [[8.279, 6.268, -14.304], [4.271, 6.268, -14.294], [2.102, 4.115, -14.295], [6.268, 4.183, -14.224], [6.268, 0.002, -14.224], [8.309, 2.093, -14.234], [4.238, 2.092, -14.244], [2.102, 0.071, -14.294], [2.097, 6.27, -13.089], [2.113, 2.092, -12.774], [8.289, 8.317, -12.456], [8.293, 4.219, -12.455], [6.248, 6.268, -12.37], [4.266, 8.309, -12.413], [4.264, 4.226, -12.413], [6.262, 2.093, -12.344], [2.124, 6.242, -10.513], [8.148, 2.093, -10.376], [4.367, 2.093, -10.366], [4.871, 6.27, -10.231], [7.607, 6.268, -10.091], [4.283, 4.296, -8.812], [4.282, 8.239, -8.813], [8.253, 0.101, -8.597], [8.252, 4.082, -8.594], [6.217, 8.404, -7.194], [6.216, 4.128, -7.191], [2.122, 0.003, -7.405], [2.122, 4.176, -7.404], [6.266, 6.267, -5.892], [6.259, 2.09, -5.836], [2.084, 6.265, -5.968], [2.096, 2.089, -5.967], [8.351, 6.264, -4.326], [0.0, 2.088, -4.326], [4.176, 6.264, -4.326], [4.176, 2.088, -4.326], [0.0, 0.0, -2.748], [0.0, 4.176, -2.748], [4.176, 0.0, -2.748], [4.176, 4.176, -2.748], [6.264, 8.351, -1.374], [6.264, 4.176, -1.374], [2.088, 0.0, -1.374], [2.088, 4.176, -1.374], [6.264, 6.264, 0.0], [6.264, 2.088, 0.0], [2.088, 6.264, 0.0], [2.088, 2.088, 0.0], [8.351, 6.264, 1.579], [0.0, 2.088, 1.579], [4.176, 6.264, 1.579], [4.176, 2.088, 1.579], [0.0, 0.0, 3.158], [0.0, 4.176, 3.158], [4.176, 0.0, 3.158], [4.176, 4.176, 3.158], [6.264, 8.351, 4.531], [6.264, 4.176, 4.531], [2.088, 0.0, 4.531], [2.088, 4.176, 4.531], [6.264, 6.263, 5.915], [6.264, 2.087, 5.915], [2.088, 6.263, 5.916], [2.088, 2.088, 5.916], [-0.0, 2.084, 7.502], [4.176, 2.084, 7.503], [-0.0, 6.259, 7.502], [4.176, 6.26, 7.503], [-0.0, 4.171, 9.087], [-0.0, -0.005, 9.086], [4.175, 4.171, 9.087], [4.176, -0.005, 9.088], [2.087, -0.007, 10.473], [6.264, -0.007, 10.472], [2.087, 4.169, 10.472], [6.263, 4.169, 10.472], [6.266, 6.256, 11.84], [2.087, 2.081, 11.84], [6.266, 2.081, 11.841], [2.087, 6.256, 11.84], [0.0, 2.079, 13.477], [-0.0, 6.254, 13.477], [4.176, 2.078, 13.474], [4.176, 6.254, 13.474], [4.176, -0.01, 15.326], [-0.001, -0.01, 15.329], [4.175, 4.166, 15.325], [-0.0, 4.166, 15.329], [6.261, 6.256, 15.521], [2.09, 2.075, 15.521], [6.261, 2.075, 15.521], [2.09, 6.256, 15.521], [4.175, 6.254, 17.229], [-0.001, 2.078, 17.22], [4.175, 2.077, 17.229], [-0.001, 6.253, 17.221], [2.091, -0.01, 17.233], [6.258, -0.01, 17.234], [6.261, 4.165, 17.229], [2.088, 4.165, 17.23], [2.087, 6.25, 19.158], [2.087, 2.081, 19.158], [6.263, 6.25, 19.158], [6.263, 2.08, 19.158], [4.175, -0.011, 19.164], [4.173, 4.165, 19.154], [-0.002, -0.011, 19.149], [-0.001, 4.165, 19.152], [2.084, -0.011, 21.039], [2.095, 4.165, 21.042], [6.269, -0.011, 21.037], [6.253, 4.165, 21.042], [4.174, 6.247, 21.025], [4.174, 2.083, 21.025], [0.0, 6.256, 21.018], [0.0, 2.074, 21.018], [2.072, 6.269, 22.896], [2.071, 2.061, 22.896], [6.278, 6.267, 22.894], [6.278, 2.062, 22.894], [4.175, -0.011, 22.936], [4.179, 4.165, 22.963], [0.002, -0.011, 22.949], [-0.001, 4.165, 22.898]]}}, {"contact_face": "(210)", "contact_strains_percent": [5.6, -5.6], "area_angstrom2": 69.7, "formula": "As16Ga33Ir41Sb16Zr14", "electron_barrier_eV": 0.27, "hole_barrier_eV": 0.14, "interface_energy_J_per_m2": 0.38, "rough_electron_barriers_at_the_semiconductors_upper_and_lower_faces_from_the_field_in_its_middle_eV": [0.61, -0.08], "depth_of_the_deepest_atom_whose_bonding_differs_from_the_bulks_angstrom": 4.2, "k_mesh": [4, 4, 1], "largest_force_eV_per_angstrom": 0.076, "relaxation_settled": true, "thickest_mixed_layer_angstrom": 1.2, "contact_atoms": 55, "contact_atoms_over_3.6_angstrom_from_the_semiconductors": 27, "structure_from_the_learned_potential": {"lattice_angstrom": [[8.351, 0.0, 0.0], [0.0, 8.351, 0.0], [-4.172, 3.518, 35.596]], "species": ["Zr", "Zr", "Ir", "Ir", "Ir", "Ir", "Ir", "Ir", "Zr", "Zr", "Ir", "Ga", "Ir", "Ir", "Ir", "Ir", "Ga", "Ga", "Ga", "Ga", "Sb", "Sb", "Sb", "Sb", "Ga", "Ga", "Ga", "Ga", "As", "As", "As", "As", "Ga", "Ga", "Ga", "Ga", "Sb", "Sb", "Sb", "Sb", "Ga", "Ga", "Ga", "Ga", "As", "As", "As", "As", "Ga", "Ga", "Ga", "Ga", "Sb", "Sb", "Sb", "Sb", "Ga", "Ga", "Ga", "Ga", "As", "As", "As", "As", "Ga", "Ga", "Ga", "Ga", "Sb", "Sb", "Sb", "Sb", "Ga", "Ga", "Ga", "Ga", "As", "As", "As", "As", "Zr", "Zr", "Ir", "Ir", "Ir", "Ir", "Ir", "Ir", "Ir", "Ir", "Zr", "Zr", "Ir", "Ir", "Ir", "Ir", "Ir", "Ir", "Zr", "Zr", "Ir", "Ir", "Ir", "Ir", "Ir", "Ir", "Zr", "Zr", "Ir", "Ir", "Ir", "Ir", "Ir", "Ir", "Zr", "Zr", "Ir", "Ir", "Ir", "Ir"], "cartesian_positions_angstrom": [[4.232, 6.756, -15.395], [8.28, 6.759, -15.394], [6.261, 2.553, -15.214], [2.084, 2.586, -15.213], [6.259, 5.139, -14.497], [2.082, 5.249, -14.507], [4.152, 0.923, -14.38], [8.372, 0.92, -14.365], [8.338, 3.447, -13.611], [4.184, 3.447, -13.608], [6.256, 7.632, -13.631], [2.08, 7.725, -13.531], [4.186, 5.975, -12.563], [8.336, 5.975, -12.561], [2.089, 1.91, -12.432], [6.264, 1.962, -12.372], [2.085, 4.563, -12.09], [4.5, 0.025, -12.059], [7.993, 0.015, -12.043], [6.262, 4.72, -11.974], [0.053, 2.2, -10.543], [4.126, 2.201, -10.54], [3.59, 6.257, -10.051], [0.598, 6.259, -10.051], [4.132, 0.158, -8.72], [0.052, 0.159, -8.716], [0.042, 4.122, -8.629], [4.134, 4.12, -8.624], [6.266, 8.372, -7.396], [6.264, 4.158, -7.329], [2.092, 0.078, -7.267], [2.087, 4.09, -7.206], [6.264, 6.287, -5.945], [6.264, 2.067, -5.927], [2.088, 6.278, -5.915], [2.088, 2.065, -5.835], [8.351, 6.264, -4.326], [0.0, 2.088, -4.326], [4.176, 6.264, -4.326], [4.176, 2.088, -4.326], [0.0, 0.0, -2.748], [0.0, 4.176, -2.748], [4.176, 0.0, -2.748], [4.176, 4.176, -2.748], [6.264, 8.351, -1.374], [6.264, 4.176, -1.374], [2.088, 0.0, -1.374], [2.088, 4.176, -1.374], [6.264, 6.264, 0.0], [6.264, 2.088, 0.0], [2.088, 6.264, 0.0], [2.088, 2.088, 0.0], [8.351, 6.264, 1.579], [0.0, 2.088, 1.579], [4.176, 6.264, 1.579], [4.176, 2.088, 1.579], [0.0, 0.0, 3.158], [0.0, 4.176, 3.158], [4.176, 0.0, 3.158], [4.176, 4.176, 3.158], [6.264, 8.351, 4.531], [6.264, 4.176, 4.531], [2.088, 0.0, 4.531], [2.088, 4.176, 4.531], [6.26, 6.245, 5.849], [6.262, 2.106, 6.002], [2.084, 6.244, 5.849], [2.089, 2.106, 6.001], [-0.004, 6.111, 7.407], [4.172, 6.111, 7.407], [4.172, 2.504, 7.599], [0.001, 2.503, 7.596], [4.18, 0.106, 8.57], [0.006, 0.106, 8.57], [-0.002, 5.698, 10.043], [4.177, 5.698, 10.043], [6.264, 8.023, 10.079], [2.088, 8.025, 10.079], [6.26, 3.499, 10.826], [2.084, 3.5, 10.826], [4.167, 1.526, 11.398], [-0.008, 1.526, 11.398], [6.263, 5.892, 11.306], [2.088, 5.893, 11.298], [4.172, 4.175, 12.217], [-0.002, 4.175, 12.217], [6.254, 0.077, 12.449], [2.078, 0.073, 12.452], [2.084, 2.57, 13.181], [6.26, 2.571, 13.18], [4.173, 6.754, 13.197], [-0.009, 6.755, 13.196], [4.173, 0.947, 14.072], [6.259, 5.123, 14.041], [-0.001, 0.946, 14.073], [2.083, 5.132, 14.018], [2.084, 7.623, 15.024], [6.26, 7.626, 15.015], [-0.0, 3.477, 14.936], [4.165, 3.478, 14.936], [-0.0, 5.987, 15.831], [4.176, 5.986, 15.834], [2.082, 1.814, 15.854], [6.258, 1.815, 15.85], [2.085, 4.349, 16.714], [6.26, 4.336, 16.727], [-0.01, 0.153, 16.741], [4.174, 0.154, 16.74], [0.001, 2.704, 17.588], [4.174, 2.705, 17.588], [2.085, 6.839, 17.674], [6.258, 6.848, 17.664], [2.085, 1.04, 18.454], [6.261, 1.045, 18.45], [-0.029, 5.21, 18.526], [4.196, 5.21, 18.533], [0.002, 7.74, 19.398], [4.175, 7.742, 19.397], [2.081, 3.6, 19.358], [6.261, 3.558, 19.44]]}, "structure_relaxed_in_r2scan": {"lattice_angstrom": [[8.351, 0.0, 0.0], [0.0, 8.351, 0.0], [-4.176, 3.472, 35.592]], "species": ["Zr", "Zr", "Ir", "Ir", "Ir", "Ir", "Ir", "Ir", "Zr", "Zr", "Ir", "Ga", "Ir", "Ir", "Ir", "Ir", "Ga", "Ga", "Ga", "Ga", "Sb", "Sb", "Sb", "Sb", "Ga", "Ga", "Ga", "Ga", "As", "As", "As", "As", "Ga", "Ga", "Ga", "Ga", "Sb", "Sb", "Sb", "Sb", "Ga", "Ga", "Ga", "Ga", "As", "As", "As", "As", "Ga", "Ga", "Ga", "Ga", "Sb", "Sb", "Sb", "Sb", "Ga", "Ga", "Ga", "Ga", "As", "As", "As", "As", "Ga", "Ga", "Ga", "Ga", "Sb", "Sb", "Sb", "Sb", "Ga", "Ga", "Ga", "Ga", "As", "As", "As", "As", "Zr", "Zr", "Ir", "Ir", "Ir", "Ir", "Ir", "Ir", "Ir", "Ir", "Zr", "Zr", "Ir", "Ir", "Ir", "Ir", "Ir", "Ir", "Zr", "Zr", "Ir", "Ir", "Ir", "Ir", "Ir", "Ir", "Zr", "Zr", "Ir", "Ir", "Ir", "Ir", "Ir", "Ir", "Zr", "Zr", "Ir", "Ir", "Ir", "Ir"], "cartesian_positions_angstrom": [[4.213, 6.758, -15.418], [8.307, 6.76, -15.417], [6.262, 2.556, -15.231], [2.085, 2.605, -15.22], [6.261, 5.153, -14.538], [2.085, 5.217, -14.543], [4.138, 0.926, -14.401], [8.387, 0.922, -14.389], [8.316, 3.45, -13.62], [4.208, 3.45, -13.619], [6.257, 7.645, -13.707], [2.084, 7.726, -13.525], [4.147, 5.983, -12.599], [8.378, 5.984, -12.599], [2.09, 1.898, -12.458], [6.263, 1.894, -12.369], [2.087, 4.568, -12.105], [4.499, 0.015, -12.107], [7.999, 0.006, -12.093], [6.262, 4.838, -12.005], [0.07, 2.19, -10.574], [4.112, 2.192, -10.572], [3.572, 6.282, -10.064], [0.608, 6.282, -10.064], [4.12, 0.181, -8.708], [0.059, 0.181, -8.708], [0.034, 4.13, -8.656], [4.141, 4.131, -8.654], [6.265, 8.375, -7.383], [6.264, 4.151, -7.332], [2.09, 0.072, -7.248], [2.087, 4.09, -7.23], [6.264, 6.283, -5.946], [6.264, 2.065, -5.924], [2.088, 6.265, -5.916], [2.088, 2.072, -5.833], [8.351, 6.264, -4.326], [0.0, 2.088, -4.326], [4.176, 6.264, -4.326], [4.176, 2.088, -4.326], [0.0, 0.0, -2.748], [0.0, 4.176, -2.748], [4.176, 0.0, -2.748], [4.176, 4.176, -2.748], [6.264, 8.351, -1.374], [6.264, 4.176, -1.374], [2.088, 0.0, -1.374], [2.088, 4.176, -1.374], [6.264, 6.264, 0.0], [6.264, 2.088, 0.0], [2.088, 6.264, 0.0], [2.088, 2.088, 0.0], [8.351, 6.264, 1.579], [0.0, 2.088, 1.579], [4.176, 6.264, 1.579], [4.176, 2.088, 1.579], [0.0, 0.0, 3.158], [0.0, 4.176, 3.158], [4.176, 0.0, 3.158], [4.176, 4.176, 3.158], [6.264, 8.351, 4.531], [6.264, 4.176, 4.531], [2.088, 0.0, 4.531], [2.088, 4.176, 4.531], [6.262, 6.249, 5.864], [6.263, 2.108, 6.002], [2.087, 6.249, 5.864], [2.086, 2.108, 6.002], [-0.001, 6.136, 7.431], [4.174, 6.136, 7.431], [4.174, 2.541, 7.584], [-0.001, 2.541, 7.585], [4.173, 0.155, 8.561], [-0.003, 0.155, 8.561], [-0.003, 5.697, 10.047], [4.175, 5.697, 10.047], [6.26, 8.026, 10.098], [2.085, 8.023, 10.097], [6.261, 3.473, 10.83], [2.085, 3.471, 10.835], [4.174, 1.513, 11.403], [-0.004, 1.513, 11.404], [6.262, 5.874, 11.32], [2.086, 5.871, 11.317], [4.174, 4.164, 12.252], [-0.004, 4.164, 12.252], [6.26, 0.053, 12.464], [2.085, 0.052, 12.46], [2.085, 2.544, 13.178], [6.261, 2.547, 13.166], [4.177, 6.738, 13.213], [-0.007, 6.738, 13.212], [4.172, 0.931, 14.047], [6.26, 5.089, 14.018], [-0.002, 0.931, 14.047], [2.085, 5.108, 14.003], [2.085, 7.589, 15.011], [6.261, 7.593, 15.001], [-0.004, 3.457, 14.935], [4.173, 3.457, 14.935], [-0.004, 5.968, 15.851], [4.174, 5.968, 15.853], [2.085, 1.796, 15.844], [6.261, 1.788, 15.842], [2.085, 4.309, 16.726], [6.26, 4.312, 16.722], [-0.012, 0.135, 16.723], [4.181, 0.136, 16.723], [-0.012, 2.674, 17.576], [4.181, 2.674, 17.576], [2.085, 6.83, 17.611], [6.26, 6.824, 17.62], [2.085, 1.006, 18.427], [6.26, 1.004, 18.43], [-0.017, 5.181, 18.51], [4.186, 5.18, 18.515], [0.005, 7.703, 19.39], [4.166, 7.704, 19.39], [2.083, 3.553, 19.328], [6.261, 3.536, 19.401]]}}, {"contact_face": "(111)", "contact_strains_percent": [5.6, 1.6], "area_angstrom2": 87.2, "formula": "As20Ga40Ir54Sb20Zr18", "electron_barrier_eV": 0.26, "hole_barrier_eV": 0.15, "interface_energy_J_per_m2": 0.74, "rough_electron_barriers_at_the_semiconductors_upper_and_lower_faces_from_the_field_in_its_middle_eV": [0.04, 0.48], "depth_of_the_deepest_atom_whose_bonding_differs_from_the_bulks_angstrom": 4.2, "k_mesh": [6, 2, 1], "largest_force_eV_per_angstrom": 0.115, "relaxation_settled": true, "thickest_mixed_layer_angstrom": 0.0, "contact_atoms": 72, "contact_atoms_over_3.6_angstrom_from_the_semiconductors": 51, "structure_from_the_learned_potential": {"lattice_angstrom": [[4.176, 4.176, 0.0], [-12.527, 8.351, 0.0], [-1.893, 1.908, 37.608]], "species": ["Zr", "Zr", "Zr", "Ir", "Ir", "Ir", "Ir", "Ir", "Ir", "Ir", "Ir", "Ir", "Ir", "Ir", "Ir", "Ir", "Ir", "Zr", "Zr", "Ir", "Ir", "Ir", "Zr", "Ir", "As", "Ga", "Ga", "As", "Ga", "Ga", "Ga", "Sb", "Sb", "Sb", "Sb", "Sb", "Ga", "Ga", "Ga", "Ga", "Ga", "As", "As", "As", "As", "As", "Ga", "Ga", "Ga", "Ga", "Ga", "Sb", "Sb", "Sb", "Sb", "Sb", "Ga", "Ga", "Ga", "Ga", "Ga", "As", "As", "As", "As", "As", "Ga", "Ga", "Ga", "Ga", "Ga", "Sb", "Sb", "Sb", "Sb", "Sb", "Ga", "Ga", "Ga", "Ga", "Ga", "As", "As", "As", "As", "As", "Ga", "Ga", "Ga", "Ga", "Ga", "Sb", "Sb", "Sb", "Sb", "Sb", "Ga", "As", "Ga", "As", "Ga", "Ga", "As", "Ga", "Ir", "Ir", "Ir", "Ir", "Ir", "Ir", "Ir", "Ir", "Ir", "Zr", "Zr", "Zr", "Ir", "Ir", "Ir", "Ir", "Ir", "Ir", "Zr", "Ir", "Ir", "Ir", "Zr", "Zr", "Zr", "Zr", "Zr", "Ir", "Ir", "Ir", "Ir", "Ir", "Ir", "Ir", "Ir", "Ir", "Zr", "Zr", "Zr", "Ir", "Ir", "Ir", "Ir", "Ir", "Ir", "Ir", "Ir", "Ir"], "cartesian_positions_angstrom": [[2.337, 3.724, -16.786], [-8.789, 6.527, -16.772], [-3.197, 5.124, -16.758], [0.29, 1.611, -16.74], [-6.68, 8.58, -16.733], [-7.373, 11.424, -16.735], [-9.514, 9.276, -16.731], [-1.103, 7.193, -16.709], [-5.979, 5.857, -16.715], [-0.419, 4.475, -16.714], [-2.561, 2.325, -16.712], [-3.94, 7.885, -16.698], [-8.988, 10.894, -14.52], [-1.328, 1.188, -14.513], [-6.265, 10.205, -14.505], [-4.9, 4.618, -14.487], [0.709, 3.238, -14.492], [-5.545, 7.45, -14.511], [-11.08, 8.814, -14.518], [-8.292, 8.184, -14.471], [-7.607, 5.324, -14.479], [-1.98, 3.889, -14.488], [0.051, 6.035, -14.482], [-2.715, 6.788, -14.424], [2.352, 3.728, -12.753], [-3.27, 4.976, -12.72], [-8.848, 6.582, -12.686], [-6.448, 4.338, -12.661], [-7.828, 9.76, -12.616], [-0.929, 2.655, -12.535], [-2.131, 6.566, -11.114], [0.342, 6.282, -10.457], [0.537, 2.144, -10.376], [-4.619, 6.221, -10.308], [-7.749, 10.417, -10.062], [-9.011, 6.271, -10.063], [0.042, 4.195, -8.807], [-0.011, 0.184, -8.729], [-4.143, 4.131, -8.746], [-4.255, 8.245, -8.63], [-8.376, 8.351, -8.55], [-10.474, 8.425, -7.236], [-2.096, 8.312, -7.34], [-6.295, 8.278, -7.184], [2.096, 4.21, -7.333], [-2.05, 4.191, -7.36], [-6.271, 10.459, -5.896], [-2.089, 6.24, -5.941], [-6.268, 6.177, -5.887], [-10.435, 10.51, -5.899], [-2.078, 2.117, -5.948], [-8.351, 6.264, -4.326], [0.0, 6.264, -4.326], [-4.176, 6.264, -4.326], [-8.351, 10.439, -4.326], [0.0, 2.088, -4.326], [-8.351, 8.351, -2.748], [-4.176, 4.176, -2.748], [-4.176, 8.351, -2.748], [0.0, 0.0, -2.748], [0.0, 4.176, -2.748], [-10.439, 8.351, -1.374], [-2.088, 8.351, -1.374], [-6.264, 8.351, -1.374], [2.088, 4.176, -1.374], [-2.088, 4.176, -1.374], [-6.264, 10.439, 0.0], [-2.088, 6.264, 0.0], [-6.264, 6.264, 0.0], [-10.439, 10.439, 0.0], [-2.088, 2.088, 0.0], [-8.351, 6.264, 1.579], [0.0, 6.264, 1.579], [-4.176, 6.264, 1.579], [-8.351, 10.439, 1.579], [0.0, 2.088, 1.579], [-8.351, 8.351, 3.158], [-4.176, 4.176, 3.158], [-4.176, 8.351, 3.158], [0.0, 0.0, 3.158], [0.0, 4.176, 3.158], [-10.439, 8.351, 4.531], [-2.088, 8.351, 4.531], [-6.264, 8.351, 4.531], [2.088, 4.176, 4.531], [-2.088, 4.176, 4.531], [-6.11, 10.42, 5.928], [-2.147, 6.273, 5.967], [-6.338, 6.259, 5.919], [-10.348, 10.446, 5.965], [-2.124, 2.084, 5.884], [-0.053, 2.697, 7.408], [0.001, 5.614, 7.452], [-4.286, 6.932, 7.459], [-8.298, 5.656, 7.62], [-8.187, 10.532, 7.567], [-8.001, 12.203, 9.698], [-9.654, 7.502, 9.814], [-7.301, 9.189, 9.843], [-10.386, 9.991, 9.886], [-0.774, 2.666, 9.972], [-5.032, 6.989, 10.058], [-1.867, 8.01, 10.054], [0.423, 5.68, 10.089], [0.558, 1.299, 11.779], [-7.002, 10.963, 11.767], [-9.024, 8.974, 11.803], [-6.292, 8.24, 11.852], [-5.608, 5.39, 11.864], [-3.436, 7.564, 11.871], [-2.13, 2.003, 11.899], [-0.769, 6.881, 11.907], [-0.087, 4.048, 11.896], [-2.824, 4.76, 11.947], [-8.345, 6.12, 11.939], [2.697, 3.409, 12.006], [-5.821, 9.859, 14.089], [-7.928, 7.754, 14.095], [-8.613, 10.549, 14.096], [1.101, 2.858, 14.116], [-4.41, 4.308, 14.13], [-2.376, 6.338, 14.13], [-10.714, 8.446, 14.091], [-1.683, 3.596, 14.137], [-0.962, 0.805, 14.133], [-7.232, 4.994, 14.144], [-5.151, 7.082, 14.174], [0.43, 5.661, 14.181], [-0.496, 2.412, 16.392], [-7.448, 9.378, 16.374], [-1.882, 7.985, 16.39], [-3.277, 3.114, 16.386], [-10.23, 10.056, 16.355], [-4.665, 8.688, 16.378], [1.598, 4.481, 16.372], [-9.539, 7.291, 16.36], [-3.971, 5.895, 16.395], [-1.193, 5.197, 16.389], [-8.132, 12.156, 16.362], [-6.757, 6.595, 16.384], [2.773, 3.323, 18.604], [-8.376, 6.118, 18.627], [-2.805, 4.725, 18.63], [-0.011, 4.022, 18.616], [-6.968, 10.976, 18.624], [-5.591, 5.418, 18.636], [0.685, 1.237, 18.61], [-6.28, 8.201, 18.629], [-0.713, 6.812, 18.623], [-2.105, 1.931, 18.619], [-9.058, 8.894, 18.616], [-3.494, 7.511, 18.628]]}, "structure_relaxed_in_r2scan": {"lattice_angstrom": [[4.176, 4.176, 0.0], [-12.527, 8.351, 0.0], [-1.877, 1.878, 37.549]], "species": ["Zr", "Zr", "Zr", "Ir", "Ir", "Ir", "Ir", "Ir", "Ir", "Ir", "Ir", "Ir", "Ir", "Ir", "Ir", "Ir", "Ir", "Zr", "Zr", "Ir", "Ir", "Ir", "Zr", "Ir", "As", "Ga", "Ga", "As", "Ga", "Ga", "Ga", "Sb", "Sb", "Sb", "Sb", "Sb", "Ga", "Ga", "Ga", "Ga", "Ga", "As", "As", "As", "As", "As", "Ga", "Ga", "Ga", "Ga", "Ga", "Sb", "Sb", "Sb", "Sb", "Sb", "Ga", "Ga", "Ga", "Ga", "Ga", "As", "As", "As", "As", "As", "Ga", "Ga", "Ga", "Ga", "Ga", "Sb", "Sb", "Sb", "Sb", "Sb", "Ga", "Ga", "Ga", "Ga", "Ga", "As", "As", "As", "As", "As", "Ga", "Ga", "Ga", "Ga", "Ga", "Sb", "Sb", "Sb", "Sb", "Sb", "Ga", "As", "Ga", "As", "Ga", "Ga", "As", "Ga", "Ir", "Ir", "Ir", "Ir", "Ir", "Ir", "Ir", "Ir", "Ir", "Zr", "Zr", "Zr", "Ir", "Ir", "Ir", "Ir", "Ir", "Ir", "Zr", "Ir", "Ir", "Ir", "Zr", "Zr", "Zr", "Zr", "Zr", "Ir", "Ir", "Ir", "Ir", "Ir", "Ir", "Ir", "Ir", "Ir", "Zr", "Zr", "Zr", "Ir", "Ir", "Ir", "Ir", "Ir", "Ir", "Ir", "Ir", "Ir"], "cartesian_positions_angstrom": [[2.347, 3.73, -16.735], [-8.792, 6.537, -16.716], [-3.185, 5.125, -16.689], [0.302, 1.612, -16.732], [-6.666, 8.573, -16.731], [-7.366, 11.436, -16.722], [-9.522, 9.282, -16.718], [-1.093, 7.192, -16.702], [-5.968, 5.871, -16.698], [-0.402, 4.499, -16.688], [-2.58, 2.316, -16.688], [-3.946, 7.88, -16.679], [-8.957, 10.87, -14.539], [-1.303, 1.199, -14.506], [-6.283, 10.186, -14.494], [-4.917, 4.609, -14.487], [0.699, 3.228, -14.485], [-5.53, 7.438, -14.507], [-11.056, 8.8, -14.52], [-8.273, 8.195, -14.463], [-7.606, 5.316, -14.513], [-1.939, 3.852, -14.5], [0.062, 6.021, -14.458], [-2.704, 6.806, -14.415], [2.372, 3.714, -12.812], [-3.233, 4.976, -12.785], [-8.858, 6.576, -12.713], [-6.461, 4.363, -12.655], [-7.839, 9.779, -12.596], [-0.891, 2.652, -12.522], [-2.15, 6.595, -11.11], [0.336, 6.282, -10.433], [0.525, 2.127, -10.342], [-4.651, 6.24, -10.306], [-7.712, 10.417, -10.038], [-9.009, 6.266, -10.076], [0.025, 4.191, -8.79], [-0.014, 0.159, -8.704], [-4.159, 4.151, -8.748], [-4.248, 8.251, -8.62], [-8.369, 8.346, -8.546], [-10.473, 8.426, -7.231], [-2.094, 8.312, -7.332], [-6.289, 8.274, -7.179], [2.082, 4.204, -7.32], [-2.065, 4.19, -7.354], [-6.27, 10.456, -5.905], [-2.091, 6.238, -5.935], [-6.264, 6.172, -5.885], [-10.44, 10.51, -5.894], [-2.08, 2.116, -5.944], [-8.351, 6.264, -4.326], [0.0, 6.264, -4.326], [-4.176, 6.264, -4.326], [-8.351, 10.439, -4.326], [0.0, 2.088, -4.326], [-8.351, 8.351, -2.748], [-4.176, 4.176, -2.748], [-4.176, 8.351, -2.748], [0.0, 0.0, -2.748], [0.0, 4.176, -2.748], [-10.439, 8.351, -1.374], [-2.088, 8.351, -1.374], [-6.264, 8.351, -1.374], [2.088, 4.176, -1.374], [-2.088, 4.176, -1.374], [-6.264, 10.439, 0.0], [-2.088, 6.264, 0.0], [-6.264, 6.264, 0.0], [-10.439, 10.439, 0.0], [-2.088, 2.088, 0.0], [-8.351, 6.264, 1.579], [0.0, 6.264, 1.579], [-4.176, 6.264, 1.579], [-8.351, 10.439, 1.579], [0.0, 2.088, 1.579], [-8.351, 8.351, 3.158], [-4.176, 4.176, 3.158], [-4.176, 8.351, 3.158], [0.0, 0.0, 3.158], [0.0, 4.176, 3.158], [-10.439, 8.351, 4.531], [-2.088, 8.351, 4.531], [-6.264, 8.351, 4.531], [2.088, 4.176, 4.531], [-2.088, 4.176, 4.531], [-6.097, 10.418, 5.932], [-2.136, 6.265, 5.969], [-6.332, 6.264, 5.915], [-10.339, 10.446, 5.962], [-2.101, 2.087, 5.881], [-0.03, 2.753, 7.404], [0.02, 5.631, 7.463], [-4.288, 6.908, 7.469], [-8.289, 5.613, 7.611], [-8.175, 10.545, 7.573], [-8.161, 12.19, 9.746], [-9.701, 7.589, 9.802], [-7.269, 9.164, 9.838], [-10.392, 10.044, 9.898], [-0.773, 2.667, 9.974], [-5.016, 6.99, 10.073], [-1.868, 8.003, 10.069], [0.413, 5.678, 10.114], [0.565, 1.298, 11.765], [-6.969, 10.989, 11.703], [-9.037, 8.967, 11.772], [-6.306, 8.241, 11.867], [-5.619, 5.4, 11.864], [-3.445, 7.572, 11.88], [-2.129, 2.02, 11.9], [-0.78, 6.889, 11.928], [-0.112, 4.046, 11.894], [-2.841, 4.773, 11.967], [-8.351, 6.119, 11.943], [2.653, 3.427, 12.014], [-5.827, 9.856, 14.063], [-7.929, 7.748, 14.068], [-8.622, 10.557, 14.079], [1.1, 2.885, 14.107], [-4.426, 4.302, 14.12], [-2.376, 6.347, 14.121], [-10.717, 8.457, 14.066], [-1.693, 3.604, 14.141], [-0.977, 0.793, 14.113], [-7.249, 5.001, 14.14], [-5.15, 7.08, 14.144], [0.428, 5.67, 14.149], [-0.494, 2.402, 16.385], [-7.448, 9.376, 16.365], [-1.885, 7.986, 16.4], [-3.281, 3.106, 16.362], [-10.229, 10.04, 16.318], [-4.678, 8.669, 16.348], [1.585, 4.494, 16.35], [-9.533, 7.288, 16.33], [-3.982, 5.897, 16.363], [-1.184, 5.195, 16.362], [-8.12, 12.151, 16.325], [-6.742, 6.604, 16.354], [2.788, 3.303, 18.563], [-8.358, 6.096, 18.588], [-2.788, 4.709, 18.597], [0.007, 4.023, 18.597], [-6.946, 10.979, 18.595], [-5.563, 5.435, 18.626], [0.71, 1.202, 18.585], [-6.257, 8.173, 18.604], [-0.692, 6.786, 18.6], [-2.111, 1.911, 18.598], [-9.064, 8.865, 18.592], [-3.513, 7.475, 18.613]]}}], "notes_on_the_results": {"notes": ["at electron barriers under 0.19 eV the Fermi level is inside r²SCAN's own conduction band, whose electrons may hold the barrier up", "at hole barriers under −0.03 eV the Fermi level is inside r²SCAN's own valence band, whose holes may hold the barrier up", "the search could add or remove atoms at the chemical potentials given, as if from a reservoir, and the interface energy includes what that gained; had the two crystals been their only source, with pure elements left over or the alloy's proportions shifted, the same cells would give 0.82 J/m², or less if those elements reacted in turn", "along (001) this ordered alloy is a stack of pure planes, and the search tried only three of each face's four endings, so which parent compound's layer meets the contact, and a surplus of up to a plane, may come from that limit or from only a slight preference"]}, "run_times": ["structure search with the learned potential PET-MAD, 10 runs (117 to 194 atoms): 486 to 1,365 s each on 16 vCPUs (AMD EPYC, Intel Xeon).", "r²SCAN relaxation in our DFT code, 4 runs (117 to 152 atoms): 114 to 231 s each on 16 vCPUs (AMD EPYC, Intel Xeon).", "r²SCAN single point in our DFT code (117 atoms): 418 s on 16 vCPUs (AMD EPYC).", "r²SCAN single point in our DFT code, 2 runs (120 to 125 atoms): 249 to 252 s each on 16 vCPUs (AMD EPYC).", "r²SCAN single point in our DFT code (152 atoms): 150 s on 60 vCPUs (AMD EPYC)."]}